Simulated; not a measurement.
{"material": "amorphous SiO₂/largely crystalline HfO₂ with an oxide layer of 75% Tb and 25% Sc", "family": "dipole layers between amorphous silica and largely crystalline hafnia", "design": {"dopant": "Sc", "codopant": "Tb", "share": 75}, "added_cations_1e14_per_cm2": {"Sc": 1.81, "Tb": 5.44}, "method": "Learned potentials made this structure. NEP89 quenched the two films, and PET-MAD relaxed them, and then, with every mass set to 25 u, melted the middle of the stack at 5000 K, held it at 3200 K for 4.5 ps, cooled it to 1400 K in 9 ps and then to 100 K, and relaxed it. r²SCAN in our DFT code at 500 eV (PAW, Γ point, dipole correction) then relaxed it for up to 12 steps, towards 0.12 eV/Å. Atoms tagged 0 stayed where the potentials put them, and those tagged 2 moved as one body. The undoped stacks' and crystalline oxides' values were calculated beforehand in our DFT code, with the same PAW files. A threshold shift is the vacuum step of a blank, which is the same stack with a layer of HfO₂, less this stack's. The learned potential is poor for open 4f shells, so it melted Y in place of Tb, and only the DFT relaxation tells the two apart. There Tb is trivalent, with its 4f electrons held in the core, so their levels are left out of the gap.", "check_against_measurements": "This method missed its check: for six elements, differences between mean shifts were 0.32 V off, where 0.25 was allowed and predicting no change gives 0.44. That supports a large change's direction, and not its size. The other quantities are unchecked. Measured with Sc alone, in other stacks: −0.05 V for a whole film of its oxide, with fixed charge taken out (Adachi et al., ECS Transactions 11(4), 157, 2007). No measured shift was compared for Tb.", "limits": "There is no silicon channel, gate metal or fixed charge, and the layer was put at the interface by hand. The potentials have no explicit long-range electrostatics. PET-MAD's energies favour large dipoles more than r²SCAN's do, so it probably exaggerates differences between layers. The slab's free faces can set its gap. The melt's height is fixed by an assumed volume for each oxide, which the added thickness mostly repeats.", "note": "This is one small glass. Its step scatters from glass to glass by 0.6 to 1.2 V, depending on the layer, so only the mean of many is a prediction. A state's shares are as our DFT code divides it among the atoms, and another division would give other shares.", "caution": "Some of these results are doubtful; see the notes after them.", "zero_of_the_shifts": "The blank only adds HfO₂ to HfO₂, which should shift nothing, yet its vacuum step lies 0.26 ± 0.05 V from that of the stack with no layer, for an unknown cause. So the zero of these shifts is unsure by about that much, and those from the blank were mostly more negative than the measured ones. This layer's mean shift is negative from the blank and positive from the stack with no layer, so the calculation doesn't show which way it moves a threshold.", "threshold_shift_of_all_cells_V": {"mean": -0.254, "standard_error": 0.078, "cells": 127, "mean_from_the_stack_with_no_layer": 0.014}, "r2SCAN": {"vacuum_step_hafnia_less_silica_eV": -0.087, "slab_gap_eV": 3.56, "highest_filled_state_shares": {"O": 0.95, "Si": 0.0, "Hf": 0.05, "Tb": 0.0, "Sc": 0.0}, "lowest_empty_state_shares": {"O": 0.49, "Si": 0.01, "Hf": 0.38, "Tb": 0.04, "Sc": 0.07}, "threshold_shift_V": -1.615, "largest_force_left_eV_per_angstrom": 0.118, "dopants": {"Sc": {"effective_coordination_number": 4.74, "oxygen_bond_angstrom": 2.078, "share_of_its_oxygens_on_Si": 0.36, "share_of_its_oxygens_on_Hf": 0.55}, "Tb": {"effective_coordination_number": 5.08, "oxygen_bond_angstrom": 2.288, "share_of_its_oxygens_on_Si": 0.43, "share_of_its_oxygens_on_Hf": 0.52}}, "Si_O_Si_bridges": 42, "oxygens_on_one_Si": 12, "O_O_bonds": 0}, "structure_from_the_learned_potentials": {"cell_angstrom": [10.5, 10.5, 29.0], "elements": "O O O O O Si Si Si Si O Si Si O O O O O O O O Si Si O O Si Si O O O O Si O O Si Si O O Si O O Si Si Si Si O Si O O O O O O Si Si O O O Si O O O O O Si O O O O O Si O O Hf O Hf Hf Hf Hf O O O O O O O O O O O Hf O O O O O O O O O O O O O O Hf Hf Hf O O O O O Hf Hf Hf O O O O O Hf Hf Hf Hf Hf Hf O Hf O Hf Hf O O O O O Hf Hf O O Hf O O O O O O O Tb O O O O Sc Tb O Tb Sc O Tb O O Tb Tb", "tags": "01101001111001001110010101100011110000111111101110000111000000000011100122111121112121122122212112121221121221212121121212212222112211112122211211111111111111111111", "positions_angstrom": [[1.5, 6.109, 8.559], [0.188, 0.79, 11.842], [2.798, 0.791, 12.331], [9.453, 1.032, 5.232], [8.682, 9.412, 11.979], [4.208, 8.184, 6.237], [9.647, 2.476, 6.027], [8.031, 7.978, 12.616], [1.675, 1.446, 11.393], [3.723, 9.435, 10.565], [7.319, 4.373, 9.545], [3.072, 6.487, 8.426], [7.533, 4.379, 7.928], [9.107, 6.769, 12.312], [8.498, 3.562, 5.614], [2.8, 2.696, 7.551], [2.08, 1.449, 9.825], [1.763, 4.95, 13.765], [6.683, 7.528, 11.796], [9.347, 2.106, 7.59], [7.524, 4.675, 6.342], [9.535, 5.858, 11.041], [7.769, 8.031, 7.671], [0.407, 5.131, 11.508], [6.704, 9.218, 7.701], [0.423, 7.274, 8.848], [7.128, 4.935, 12.419], [3.265, 4.152, 5.467], [8.193, 6.123, 5.958], [9.105, 8.671, 5.431], [0.81, 4.172, 12.723], [5.892, 2.438, 12.66], [9.2, 0.399, 9.731], [6.575, 1.894, 11.311], [9.963, 10.041, 5.744], [0.976, 9.902, 5.224], [5.645, 8.907, 6.516], [2.952, 1.328, 8.416], [5.802, 0.524, 10.911], [10.116, 3.557, 13.637], [6.18, 5.942, 11.612], [2.723, 8.11, 10.6], [9.151, 0.32, 11.34], [5.427, 4.556, 15.636], [9.771, 6.952, 9.896], [2.338, 2.895, 5.995], [8.129, 1.522, 11.816], [3.515, 6.866, 9.927], [6.312, 5.551, 10.003], [3.351, 7.867, 7.59], [0.69, 3.065, 5.862], [9.98, 10.101, 7.366], [4.397, 5.188, 6.105], [4.955, 10.195, 9.812], [5.892, 9.116, 9.099], [4.646, 5.811, 12.056], [5.934, 4.643, 5.902], [2.359, 10.478, 5.839], [3.961, 5.355, 7.674], [3.424, 9.337, 5.417], [2.252, 0.192, 7.471], [2.692, 1.472, 5.245], [4.458, 0.77, 8.68], [8.807, 7.499, 6.564], [10.143, 7.243, 7.427], [4.354, 6.725, 5.49], [1.369, 8.393, 9.67], [8.74, 4.638, 10.308], [6.748, 2.901, 10.044], [9.003, 0.622, 8.147], [7.481, 0.161, 7.718], [4.373, 4.453, 14.418], [3.992, 5.032, 23.347], [5.142, 3.282, 23.772], [9.728, 8.786, 19.455], [5.454, 6.326, 18.611], [0.586, 8.43, 16.146], [3.078, 0.566, 16.409], [10.391, 3.291, 23.776], [4.766, 0.746, 17.902], [4.639, 8.724, 19.488], [4.441, 4.429, 19.003], [2.699, 3.289, 23.723], [1.687, 6.8, 20.147], [5.462, 5.033, 21.958], [9.282, 3.525, 19.393], [9.411, 6.872, 19.68], [5.461, 8.534, 21.955], [10.388, 10.29, 23.771], [6.044, 9.717, 18.544], [7.946, 10.289, 23.721], [7.988, 8.538, 21.764], [5.462, 1.536, 21.953], [1.998, 6.846, 15.785], [2.697, 10.286, 23.718], [10.021, 10.124, 15.924], [2.981, 9.178, 17.326], [2.741, 1.541, 21.763], [1.14, 9.806, 20.085], [2.739, 8.54, 21.759], [0.603, 8.356, 18.09], [5.139, 10.285, 23.768], [5.136, 6.783, 23.771], [6.608, 6.555, 20.166], [3.768, 7.548, 16.401], [1.327, 10.291, 22.245], [5.43, 2.621, 18.375], [7.99, 5.037, 21.766], [10.387, 6.787, 23.772], [2.142, 1.536, 17.84], [7.945, 6.791, 23.721], [9.755, 0.98, 18.762], [6.58, 3.285, 22.246], [8.185, 1.776, 19.741], [1.33, 3.291, 22.247], [1.533, 3.39, 20.108], [1.944, 9.716, 15.011], [7.991, 1.54, 21.765], [6.835, 0.107, 20.125], [7.949, 3.288, 23.723], [2.5, 5.041, 19.488], [3.989, 8.534, 23.344], [9.24, 8.538, 23.349], [8.284, 5.304, 19.679], [6.576, 6.785, 22.247], [9.243, 5.037, 23.35], [2.695, 6.79, 23.714], [3.995, 1.535, 23.347], [8.488, 1.616, 14.889], [0.615, 2.59, 18.437], [6.578, 10.286, 22.246], [0.211, 8.54, 21.959], [3.402, 6.738, 18.349], [6.67, 3.204, 19.984], [10.256, 2.643, 16.552], [5.832, 8.009, 17.254], [9.243, 1.54, 23.35], [2.578, 8.525, 19.47], [0.213, 1.544, 21.96], [2.74, 5.035, 21.761], [1.325, 6.789, 22.243], [9.84, 6.785, 15.947], [1.401, 4.537, 17.826], [0.211, 5.039, 21.957], [6.982, 4.81, 15.216], [2.518, 7.84, 12.186], [4.972, 5.83, 16.514], [7.759, 8.062, 14.188], [0.208, 1.329, 14.582], [7.253, 5.54, 17.94], [2.186, 2.038, 15.127], [8.156, 9.202, 18.252], [1.701, 2.958, 12.051], [3.417, 6.186, 13.411], [0.69, 4.967, 15.843], [5.286, 3.192, 16.506], [7.789, 3.356, 13.7], [8.794, 1.028, 16.75], [4.272, 7.715, 14.466], [3.49, 9.51, 13.445], [7.208, 1.637, 17.933], [4.361, 0.556, 14.786], [7.602, 6.924, 16.008], [3.824, 2.398, 13.712]]}, "structure_after_r2SCAN": {"cell_angstrom": [10.5, 10.5, 29.0], "elements": "O O O O O Si Si Si Si O Si Si O O O O O O O O Si Si O O Si Si O O O O Si O O Si Si O O Si O O Si Si Si Si O Si O O O O O O Si Si O O O Si O O O O O Si O O O O O Si O O Hf O Hf Hf Hf Hf O O O O O O O O O O O Hf O O O O O O O O O O O O O O Hf Hf Hf O O O O O Hf Hf Hf O O O O O Hf Hf Hf Hf Hf Hf O Hf O Hf Hf O O O O O Hf Hf O O Hf O O O O O O O Tb O O O O Sc Tb O Tb Sc O Tb O O Tb Tb", "tags": "01101001111001001110010101100011110000111111101110000111000000000011100122111121112121122122212112121221121221212121121212212222112211112122211211111111111111111111", "positions_angstrom": [[1.5, 6.109, 8.559], [0.237, 0.859, 11.816], [2.89, 0.999, 12.232], [9.453, 1.032, 5.232], [8.778, 9.469, 11.95], [4.208, 8.184, 6.237], [9.647, 2.476, 6.027], [8.087, 8.077, 12.591], [1.69, 1.543, 11.336], [3.761, 9.467, 10.585], [7.325, 4.438, 9.545], [3.072, 6.487, 8.426], [7.533, 4.379, 7.928], [9.147, 6.845, 12.33], [8.498, 3.562, 5.614], [2.8, 2.696, 7.551], [2.043, 1.465, 9.767], [1.868, 4.993, 13.622], [6.77, 7.637, 11.722], [9.347, 2.106, 7.59], [7.524, 4.675, 6.342], [9.532, 5.971, 11.016], [7.769, 8.031, 7.671], [0.448, 5.297, 11.414], [6.704, 9.218, 7.701], [0.436, 7.302, 8.842], [7.141, 5.036, 12.325], [3.265, 4.152, 5.467], [8.193, 6.123, 5.958], [9.105, 8.671, 5.431], [0.842, 4.299, 12.595], [5.974, 2.534, 12.633], [9.24, 0.413, 9.713], [6.634, 1.949, 11.3], [9.963, 10.041, 5.744], [0.976, 9.902, 5.224], [5.645, 8.907, 6.516], [2.952, 1.328, 8.416], [5.838, 0.578, 10.902], [10.132, 3.727, 13.522], [6.201, 6.072, 11.555], [2.735, 8.145, 10.593], [9.211, 0.376, 11.319], [5.578, 4.814, 15.475], [9.749, 7.082, 9.881], [2.338, 2.895, 5.995], [8.184, 1.568, 11.769], [3.512, 6.894, 9.917], [6.306, 5.627, 9.951], [3.351, 7.867, 7.59], [0.69, 3.065, 5.862], [9.98, 10.101, 7.366], [4.397, 5.188, 6.105], [4.989, 10.227, 9.819], [5.904, 9.13, 9.105], [4.674, 6.054, 12.015], [5.934, 4.643, 5.902], [2.359, 10.478, 5.839], [3.961, 5.355, 7.674], [3.424, 9.337, 5.417], [2.252, 0.192, 7.471], [2.692, 1.472, 5.245], [4.458, 0.77, 8.68], [8.807, 7.499, 6.564], [10.143, 7.243, 7.427], [4.354, 6.725, 5.49], [1.401, 8.422, 9.638], [8.76, 4.745, 10.262], [6.779, 2.956, 10.03], [9.003, 0.622, 8.147], [7.481, 0.161, 7.718], [4.514, 4.678, 14.274], [3.941, 5.174, 23.154], [5.091, 3.424, 23.579], [9.7, 9.094, 19.132], [5.466, 6.29, 18.463], [0.803, 8.604, 15.963], [3.038, 0.74, 16.21], [10.341, 3.433, 23.583], [4.678, 0.984, 17.6], [4.405, 9.373, 19.312], [4.379, 4.504, 18.783], [2.649, 3.431, 23.53], [1.612, 6.932, 19.955], [5.412, 5.175, 21.765], [9.237, 3.661, 19.205], [9.325, 7.151, 19.368], [5.411, 8.676, 21.763], [10.338, 10.432, 23.578], [5.959, 9.984, 18.342], [7.896, 10.431, 23.529], [7.938, 8.68, 21.571], [5.412, 1.678, 21.76], [2.157, 6.928, 15.57], [2.646, 10.428, 23.526], [10.162, 10.241, 15.788], [2.823, 9.29, 17.028], [2.69, 1.683, 21.571], [1.041, 9.992, 19.902], [2.689, 8.682, 21.566], [0.616, 8.526, 17.915], [5.088, 10.427, 23.576], [5.086, 6.925, 23.578], [6.599, 6.697, 19.982], [3.869, 7.71, 16.315], [1.277, 10.433, 22.053], [5.421, 2.784, 18.118], [7.94, 5.179, 21.574], [10.337, 6.929, 23.579], [2.027, 1.596, 17.673], [7.895, 6.933, 23.529], [9.688, 1.038, 18.593], [6.53, 3.427, 22.053], [8.136, 1.924, 19.564], [1.28, 3.433, 22.055], [1.477, 3.544, 19.921], [1.994, 9.948, 14.725], [7.941, 1.682, 21.572], [6.973, 0.111, 19.917], [7.898, 3.43, 23.53], [2.447, 5.195, 19.332], [3.939, 8.676, 23.152], [9.189, 8.68, 23.157], [8.334, 5.508, 19.52], [6.526, 6.927, 22.054], [9.192, 5.179, 23.158], [2.645, 6.932, 23.522], [3.944, 1.677, 23.154], [8.482, 1.657, 14.797], [0.556, 2.728, 18.245], [6.528, 10.428, 22.053], [0.161, 8.682, 21.767], [3.502, 6.969, 18.332], [6.608, 3.308, 19.763], [10.252, 2.804, 16.376], [5.787, 8.173, 17.281], [9.193, 1.682, 23.158], [2.5, 8.723, 19.335], [0.162, 1.686, 21.767], [2.69, 5.177, 21.569], [1.275, 6.931, 22.05], [9.992, 6.996, 15.794], [1.395, 4.685, 17.663], [0.161, 5.181, 21.765], [7.111, 5.161, 15.102], [2.511, 7.94, 12.176], [4.968, 5.958, 16.421], [7.791, 8.271, 14.145], [0.214, 1.492, 14.497], [7.301, 5.657, 17.788], [2.226, 2.266, 15.022], [8.199, 9.374, 17.679], [1.65, 3.079, 11.874], [3.444, 6.365, 13.411], [0.709, 5.106, 15.668], [5.524, 3.394, 16.27], [7.819, 3.518, 13.723], [8.724, 0.9, 16.614], [4.381, 7.921, 14.407], [3.657, 9.692, 13.282], [7.127, 1.614, 17.787], [4.412, 0.769, 14.661], [7.809, 7.336, 16.084], [3.865, 2.627, 13.613]]}, "notes_on_the_results": {"known_limit": "Where our DFT code holds a lanthanide's 4f shell in the core, it uses pslibrary's PAW files with an added f projector. That projector was set by agreement with VASP, so a repeat in VASP isn't wholly independent. "}, "run_times": ["melt and quench of 2 cells with the learned potential PET-MAD, 64 runs (164 atoms): 1,965 to 4,419 s each on 4 vCPUs (AMD EPYC, Intel Xeon).", "r²SCAN relaxation in our DFT code, 128 runs (164 atoms): 109 to 863 s each on 16 vCPUs (AMD EPYC, Intel Xeon).", "HSE06 single point in our DFT code, 4 runs (164 atoms): 542 to 845 s each on 16 vCPUs (AMD EPYC, Intel Xeon)."]}